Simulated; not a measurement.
{"formula": "CrRuIrAl", "space_group": "F-43m", "property": "Mössbauer parameters", "of": {"nucleus": "99Ru"}, "method": {"name": "r²SCAN", "program": "dft", "known_error": "In our tests its isomer shifts missed 11 measured ones by 0.06 mm/s on average, of a range of 1.9."}, "notes": ["The parameters are for atoms at rest. Velocities are for the γ ray of 89.4 keV. The coupling is eQVzz, for the excited level's tabulated quadrupole moment Q of +231 mb (Stone, IAEA, INDC(NDS)-0833, 2021).", "The hyperfine field rests on the calculated magnetic order, leaves out its orbital and dipolar parts, which can be as large, and isn't given as a value. In our tests on two oxides, with parallel spins, it was 0.9 and 2.9 times the measured one.", "The isomer shift is against Ru metal, from the density at the nucleus by a straight line that is fitted to the measured shifts of 11 sites. Four of those are complex ions, which we calculated in salts of our own choice. We haven't compared this nucleus's calculated couplings with measured ones.", "Spin–orbit coupling is left out, which can move the gradients at and beside Ir. In our tests it moved some heavy elements' by next to nothing, and Bi's in Bi₂Se₃ by over half.", "The gradients are those of the magnetic state, whose order, uneven filling of the orbitals or slight distortion can give a site a gradient or an asymmetry that the structure's symmetry forbids.", "The remaining notes are on the crystal's structure and ground state.", "In an intermetallic compound, boride, carbide or silicide of a transition metal, the gap in r²SCAN can be too wide as well as too narrow.", "r²SCAN can choose the wrong magnetic order, or give one to a crystal that really has none."], "values": {"sites": {"Ru": {"isomer_shift_mm_per_s": -0.31, "quadrupole_coupling_mm_per_s": -0.02, "Vzz_1e21_V_per_m2": -0.27, "asymmetry": 0.74, "Vzz_axis": "along ⟨100⟩", "contact_hyperfine_field_T": null}}}, "structure": {"cell": {"a": 5.977}, "sites": [["Cr", "4a", 0, 0, 0], ["Ru", "4c", 0.25, 0.25, 0.25], ["Ir", "4d", 0.75, 0.75, 0.75], ["Al", "4b", 0.5, 0.5, 0.5]], "relaxed_in": "r²SCAN", "starting_structure": "a calculated one from the Alexandria database"}, "ground_state": {"method": "r²SCAN", "program": "dft", "energy_above_hull_meV_per_atom": 0, "magnetic_order": "antiferromagnetic"}, "notes_on_the_results": {"notes": ["At Ru the calculation gives a contact hyperfine field of zero.", "By Löwdin's projections, Ru's d orbitals hold 7.48 electrons, and dxy + dx²−y² − (dxz + dyz)/2 − dz² is 0.00, with z along the axis of Vzz. These counts move charge from anions to cations, so they compare only between sites with like neighbours, and to about 0.03 electron. A positive imbalance makes Vzz more positive, but uneven p orbitals, which aren't counted, often outweigh it.", "The structure's symmetry would allow no gradient at Ru, but the magnetic order, or a distortion too slight to be shown, breaks that symmetry."]}, "run_times": {"this_property": ["r²SCAN single point with electric field gradients (16 atoms, 256 k-points, spin-polarised): 36 s on 16 vCPUs (Intel Xeon).", "r²SCAN single point (16 atoms, 256 k-points, spin-polarised): 37 s on 16 vCPUs (AMD EPYC).", "Together these used 19 vCPU-minutes."]}}